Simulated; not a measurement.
{"formula": "Hg2AsCl2", "space_group": "C2/m", "property": "refractive index and optical absorption", "method": {"name": "r²SCAN+rVV10 by independent particles, moved to HSE06's gap, without excitons, local fields, phonons or spin–orbit coupling", "program": "dft", "known_error": "In our tests on 54 crystals with direct gaps over 1.2 eV, it missed the refractive index measured below the gap by 3% on average, while Abbe numbers were about a quarter too high, and absorption near the edge was often only half the measured."}, "notes": ["Local fields, which are strong in a molecule or a molecular ion, would lower the index most along its bonds, and can halve the birefringence. If p, d or f levels of Hg form a band edge, spin–orbit coupling mixes them, which can brighten a weak or forbidden transition, though not one that parity forbids, and can shrink the spread between polarisations.", "The onsets share the error of HSE06's gap. In our tests on 150 semiconductors to which it gave 1 to 4 eV, HSE06 missed the measured gap by 0.3 eV on average, and was up to about 1 eV too narrow in ionic ones.", "Coordinates of k are in the reciprocal axes of the conventional cell.", "The remaining notes are on the crystal's structure and ground state.", "The gap in r²SCAN+rVV10 is typically 20 to 30% too narrow, by our tests."], "structure": {"cell": {"a": 14.029, "b": 8.231, "c": 8.862, "beta": 97.2}, "sites": [["Hg", "4i", 0.2185, 0, 0.4793], ["Hg", "4i", 0.2775, 0, 0.9583], ["Hg", "8j", 0.0183, 0.247, 0.7561], ["As", "4i", 0.0423, 0, 0.3898], ["As", "4i", 0.4442, 0, 0.0919], ["Cl", "4i", 0.1103, 0, 0.0148], ["Cl", "4i", 0.3913, 0, 0.5198], ["Cl", "8j", 0.2313, 0.2247, 0.7389]], "relaxed_in": "r²SCAN+rVV10", "starting_structure": "a measured one from the Crystallography Open Database"}, "values": {"refractive_index_at_long_wavelengths": 2.52, "electronic_permittivity": 6.34, "refractive_index_at_589_nm": 2.75, "refractive_index_at_589_nm_by_polarisation": {"at 31° from c": 2.58, "along b": 2.82, "at 38° from a": 2.84}, "birefringence_at_long_wavelengths": 0.183, "birefringence_at_589_nm": 0.259, "abbe_number": null, "onset_of_direct_absorption_at_1_per_μm_eV": 2.68, "onset_above_band_gap_eV": 0.42, "onset_of_direct_absorption_at_10_per_μm_eV": 3.1, "direct_absorption_at_589_nm_per_μm": 0, "efficiency_of_an_ideal_solar_cell_0.5_μm_thick_by_direct_absorption_percent": 7.6}, "ground_state": {"method": "r²SCAN+rVV10", "program": "dft", "energy_above_hull_meV_per_atom": 0, "magnetic_order": "none"}, "notes_on_the_results": {"notes": ["Every transition is moved up by 0.56 eV, which makes the least direct gap 2.54 eV, as in HSE06. The band gap in HSE06 is 2.26 eV, and without phonons nothing is absorbed between the two.", "The transition across r²SCAN+rVV10's least direct gap, at a point near k = (0.28, 0.07, −0.26), is weak: its Kane energy 2|p|²/m is 0.01 eV, as a mean over polarisations. The first transition at that point whose mean Kane energy is 1 eV or more lies 0.63 eV higher.", "Some polarisation reaches 1 per μm at 2.65 eV, and at 2.86 eV all of them do, a spread of 0.21 eV. The first polarisation lies at 37° from a and the last at 38° from c, 82° apart.", "Up to 10 eV, the mean ε₂, smoothed by 0.1 eV, has peaks of 6.7 at 3.6 eV and 8.9 at 4.8 eV.", "The mean index rises by 0.2585 from 656 to 486 nm, for an Abbe number of 6.8, which doesn't count, since the crystal absorbs at or near those wavelengths.", "Sunlight (AM1.5G) offers 9.5 mA/cm² above the band gap of 2.26 eV, of which a film 500 nm thick on a mirror, with no reflection at its front, absorbs 4.3 by direct transitions. With only the radiative loss of a perfect absorber with that gap, a film's efficiency would be 7.6%."]}, "run_times": {"this_property": ["HSE06 single point with band energies (20 atoms, 18 k-points, bands at 8 k-points): 40 s on 16 vCPUs (AMD EPYC).", "r²SCAN+rVV10 single point with independent-particle optics (20 atoms, 36 k-points, 230 bands, k·p interpolation between the k-points): 35 s on 16 vCPUs (AMD EPYC).", "r²SCAN+rVV10 single point with independent-particle optics (20 atoms, 36 k-points, 1 k-point for the optics, 35 empty bands): 23 s on 16 vCPUs (AMD EPYC).", "Together these used 26 vCPU-minutes."]}}